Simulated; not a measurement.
{"step": "RuH* + H* → Ru* + H2*", "face": "RuAl(110)", "about": "Part of a network of reactions for the thermal atomic layer deposition of RuAl on itself. The slab was cut from the crystal at rev-vdW-DF2's lattice (a = 2.993 Å), and is 6.3 Å thick, with its lowest 50% of atoms held and Al and Ru outermost. In rev-vdW-DF2 its surface energy is 42% above that of the lowest face that was tried, (100), at chemical potentials midway between those of the film's equilibria with its two neighbouring solids. In rev-vdW-DF2's tests of this slab with Cl, CO and an adatom, a finer k-mesh than the energies' moved an energy of adsorption by up to 0.007 eV (0.4%), a wider cell (where the site was the same) by 0.01 eV (0.6%), and more held layers by 0.05 eV (2.7%), where the percentages are of those energies' mean size. The clean slab has no moment in rev-vdW-DF2, but r²SCAN+rVV10 has a magnetic state that is 1 meV an atom lower, which isn't used.", "method": "Plane-wave PAW DFT in our DFT code. rev-vdW-DF2 made the structures and vibrations, from starts that learned potentials proposed, and r²SCAN+rVV10, optB88-vdW and RPBE are single points on those structures. optB88-vdW is close kin to rev-vdW-DF2, so their agreement shows little, and RPBE has no dispersion, so it binds large fragments too weakly. A star marks what is adsorbed. Each fragment is alone in its cell on a clean face, where a film that grows is crowded and rough. Energies are electronic, with no zero-point energy unless they say so. The slab is Al32Ru32, with its lowest 32 atoms held, in a cell of 1.01 nm² by 22.5 Å, with a dipole correction. Its k-mesh is 2×2 shifted for structures and 3×3 for energies, which are extrapolated from a Gaussian smearing of 0.2 eV. Each energy had a search for lower electronic states. rev-vdW-DF2's also tested for a magnet, and the other methods have spin only where it found one. Wavenumbers are with the slab held still, so by the reduced mass the stretch of a bond to one of its atoms is too low, by up to about half where that atom is much the lighter. Reactants and products are each at their lowest found, and apart, from runs that aren't among those timed here. For a metal complex that any cycle doses, a whole silane, H2, O2, O3 and N2O, that is only among the forms in which it lands from the gas. Atoms count as bonded within 1.22 times the sum of their covalent radii plus 0.1 Å, and hollows of different stacking aren't told apart.", "search": "The learned potential PET-MAD began 36 scans and 80 guesses with the bonds half made, and refined the lowest. DFT tried 1 of the lowest paths, and a lower one may exist. Moves between sites and conformers are taken to be faster than the step. One calculator jumped between all these structures, which is the likely cause of any warning on its trajectory's energy.", "known_errors": ["Against 15 barriers of small molecules on Ru, Rh, Ir and NiAl, derived from measurements (three are those of functionals that match molecular beams, one of them RPBE), the mean absolute error was 0.41 eV (46% of the mean size) in rev-vdW-DF2, 0.50 (55%) in r²SCAN+rVV10, 0.35 (39%) in optB88-vdW and 0.16 (18%) in RPBE. On average rev-vdW-DF2 put the 7 from the gas 0.56 eV (77%) too low, the 5 splittings on the surface 0.29 eV (31%) too low and the 3 recombinations 0.28 eV (22%) too high. In rev-vdW-DF2, 29 differences between them of over 0.2 eV (0.87 on average) were 58% off, and 86% had the right sign. So rev-vdW-DF2 missed our pass mark (0.2 eV and 25%, with differences under 50% off and 85% right in sign). RPBE met it. Trends between faces are barely tested. No measured case had a halogen, a precursor or a large ligand, or was on Mo or a silicide.", "In all 26 whole reactions that were checked against tabulated enthalpies (of metal halides, carbonyls and RuO₄), all four methods put the way from the gaseous precursor to the film too far uphill, by a mean 1.6 to 1.9 eV a molecule (47% to 57% of the mean size). Their spread doesn't show this error, and how it's shared among the steps is unknown.", "A random 162 steps were searched again on PET-MAD alone, about three times as hard and from another seed. In rev-vdW-DF2 its top was over 0.1 eV lower (about 14% of a typical barrier) in 24, and that much higher in 11. Only 10 of the lower ones were converged saddles that lead to the products, and those were at most 0.5 eV lower.", "As a test of the program alone, VASP made r²SCAN+rVV10 single points on the same structures for 1099 steps of smaller fragments without spin. Its barriers differed from our DFT code's by a mean 0.004 eV (0.6% of their mean size), and by at most 0.03."], "outcome": "On the lowest proposed path DFT couldn't converge this step's saddle, so the barrier is only an estimate, which may be too high or too low. The top is no stationary point: DFT relaxed it with its reacting coordinates held where PET-MAD's path was highest, and with springs on any other bond within the adsorbate that was about to part. ", "reaction_energy_eV": {"rev-vdW-DF2": 0.14, "r²SCAN+rVV10": 0.26, "optB88-vdW": 0.16, "RPBE": 0.19, "range": "0.12 eV, 64% of their mean size (0.12 eV without RPBE)", "signs": "agree"}, "in_rev-vdW-DF2": {"apart": {"RuH*": "Ru to 2 Al and 2 Ru", "H*": "H to 2 Ru", "Ru*": "Ru to 2 Al and 2 Ru", "H2*": "H to 1 Ru (×2)"}, "at_the_top": {"bonds_to_the_slab_Å": {"Ru1–Ru(s)": [2.35, 2.73], "Ru1–Al(s)": [2.41, 2.41], "H2–Ru(s)": [1.78], "H3–Ru(s)": [1.76]}, "own_bonds_Å": {"H2–H3": 0.8}, "bader_charge_e": -0.91, "bader_charges_e": {"Ru1": -0.83, "H2": -0.04, "H3": -0.04}, "work_function_eV": {"clean": 4.91, "with_it": 4.51}, "d_band_centre_of_the_bonded_atoms_when_clean_eV": -0.83, "largest_move_of_a_slab_atom_Å": 0.27, "wavenumbers_cm-1": "1021i 111 120 201 324 409 1000 1284 3379", "structure_Å": "Ru1 0.00 0.00 1.65; H2 -2.64 2.00 1.71; H3 -2.16 1.41 1.98; Al(s) 0.67 1.60 -0.02; Al(s) -1.28 -1.17 -0.02; Ru(s) -1.90 1.35 0.23; Ru(s) 1.39 -0.98 0.04"}}, "run_times": ["a search for a fragment's poses with the learned potential PET-MAD (66 atoms): 82 s on 16 vCPUs (AMD EPYC).", "a search for a step's saddles with the learned potential PET-MAD (67 atoms): 694 s on 16 vCPUs (AMD EPYC).", "rev-vdW-DF2 search for a saddle and its ends in our DFT code, with the learned potential PET-MAD choosing the steps (67 atoms): 334 s on 16 vCPUs (Intel Xeon).", "rev-vdW-DF2 relaxation of a slab in our DFT code (64 atoms): 22 s on 16 vCPUs (AMD EPYC).", "rev-vdW-DF2 single point on a slab in our DFT code, with a search for lower electronic states, 3 runs (64 to 67 atoms): 40 to 566 s each on 16 vCPUs (Intel Xeon).", "r²SCAN+rVV10 single point on a slab in our DFT code, with a search for lower electronic states, 2 runs (64 to 67 atoms): 60 to 331 s each on 16 vCPUs (AMD EPYC, Intel Xeon).", "optB88-vdW single point on a slab in our DFT code, with a search for lower electronic states, 2 runs (64 to 67 atoms): 41 to 61 s each on 16 vCPUs (Intel Xeon).", "RPBE single point on a slab in our DFT code, with a search for lower electronic states, 2 runs (64 to 67 atoms): 22 to 25 s each on 16 vCPUs (AMD EPYC, Intel Xeon).", "rev-vdW-DF2 force constants of an adsorbate by finite differences in our DFT code (67 atoms): 192 s on 16 vCPUs (Intel Xeon)."]}